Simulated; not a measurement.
{"formula": "LaRhSi2", "space_group": "Cmcm", "property": "shifts of the vibrations at Γ with pressure", "method": {"name": "harmonic modes at Γ, from force constants by perturbation theory in r²SCAN, in cells with 2% less and more volume, with the shape and atoms relaxed", "program": "The DFT code, with our own scripts for the modes and their slopes", "known_error": "In our only test on a metal, Sb, the slope was nearly twice the measured one, while in 14 insulators without moments, half of 62 measured slopes, all under 10 cm⁻¹ per GPa, were met within 0.4."}, "notes": ["A Grüneisen parameter is −d ln ν/d ln V, and a slope is that times the frequency over the bulk modulus, both at zero pressure and 0 K.", "In our tests, two codes' Grüneisen parameters differed by up to 0.15 for lines above 170 cm⁻¹, and mostly by up to 0.4 for those from 90 to 150, and none under 90 was compared. For a line near 90 cm⁻¹ that pressure softens fast, they were −5.9 and −4.4.", "In our tests on 20 non-magnetic metals in r²SCAN, 1.5 times the k-points along each axis changed the highest line's Grüneisen parameter by 3% or less in 18, and by 10 and 14% in the other two.", "The k-points can move a metal's low modes far: in our tests a denser mesh raised one by half in one metal, and made a large imaginary one real in another."], "caution": "Some of these results are doubtful; see the notes after them.", "structure": {"cell": {"a": 4.339, "b": 16.95, "c": 4.205}, "sites": [["La", "4c", 0, 0.1058, 0.25], ["Rh", "4c", 0, 0.3192, 0.25], ["Si", "4c", 0, 0.4598, 0.25], ["Si", "4c", 0, 0.7505, 0.25]], "relaxed_in": "r²SCAN", "starting_structure": "a calculated one from the Open Quantum Materials Database"}, "values": {"highest_mode_slope_cm-1_per_GPa": 5.4, "highest_mode_gruneisen_parameter": 1.77, "least_gruneisen_parameter_of_modes_from_50_cm-1": -0.6, "modes": [{"frequency_cm-1": 81, "symmetry": "B1g", "allowed_in": "Raman", "gruneisen_parameter": -0.6, "slope_cm-1_per_GPa": -0.4, "kinetic_energy_and_motion": "Rh 77%, Si 23%"}, {"frequency_cm-1": 83, "symmetry": "B3g", "allowed_in": "Raman", "gruneisen_parameter": 0.0, "slope_cm-1_per_GPa": 0.0, "kinetic_energy_and_motion": "Rh 78%, Si 22%"}, {"frequency_cm-1": 101, "symmetry": "B3g", "allowed_in": "Raman", "gruneisen_parameter": 2.1, "slope_cm-1_per_GPa": 1.8, "kinetic_energy_and_motion": "La 96%"}, {"frequency_cm-1": 103, "symmetry": "B1g", "allowed_in": "Raman", "gruneisen_parameter": 2.1, "slope_cm-1_per_GPa": 1.8, "kinetic_energy_and_motion": "La 90%"}, {"frequency_cm-1": 109, "symmetry": "B3u", "allowed_in": "infrared", "gruneisen_parameter": 1.4, "slope_cm-1_per_GPa": 1.3, "kinetic_energy_and_motion": "Rh 48%, La 34%, Si 17%"}, {"frequency_cm-1": 112, "symmetry": "B1u", "allowed_in": "infrared", "gruneisen_parameter": 1.3, "slope_cm-1_per_GPa": 1.2, "kinetic_energy_and_motion": "Rh 49%, La 34%, Si 17%"}, {"frequency_cm-1": 121, "symmetry": "Ag", "allowed_in": "Raman", "gruneisen_parameter": 1.9, "slope_cm-1_per_GPa": 1.9, "kinetic_energy_and_motion": "La 98%"}, {"frequency_cm-1": 135, "symmetry": "B2u", "allowed_in": "infrared", "gruneisen_parameter": 1.7, "slope_cm-1_per_GPa": 1.9, "kinetic_energy_and_motion": "La 52%, Rh 40%"}, {"frequency_cm-1": 182, "symmetry": "Ag", "allowed_in": "Raman", "gruneisen_parameter": 1.29, "slope_cm-1_per_GPa": 2.0, "kinetic_energy_and_motion": "Rh 92%"}, {"frequency_cm-1": 192, "symmetry": "B1g", "allowed_in": "Raman", "gruneisen_parameter": 1.12, "slope_cm-1_per_GPa": 1.8, "kinetic_energy_and_motion": "Si 92%"}, {"frequency_cm-1": 197, "symmetry": "B1u", "allowed_in": "infrared", "gruneisen_parameter": 1.43, "slope_cm-1_per_GPa": 2.4, "kinetic_energy_and_motion": "Si 81%, La 19%"}, {"frequency_cm-1": 209, "symmetry": "B3u", "allowed_in": "infrared", "gruneisen_parameter": 1.68, "slope_cm-1_per_GPa": 2.9, "kinetic_energy_and_motion": "Si 81%, La 19%"}, {"frequency_cm-1": 260, "symmetry": "B3u", "allowed_in": "infrared", "gruneisen_parameter": 2.22, "slope_cm-1_per_GPa": 4.8, "kinetic_energy_and_motion": "Si 83%, Rh 17%; stretches Rh–Si"}, {"frequency_cm-1": 280, "symmetry": "B2u", "allowed_in": "infrared", "gruneisen_parameter": 1.49, "slope_cm-1_per_GPa": 3.5, "kinetic_energy_and_motion": "Si 100%; stretches Rh–Si"}, {"frequency_cm-1": 284, "symmetry": "B3g", "allowed_in": "Raman", "gruneisen_parameter": 3.43, "slope_cm-1_per_GPa": 8.2, "kinetic_energy_and_motion": "Si 96%; stretches Si–Si"}, {"frequency_cm-1": 285, "symmetry": "Ag", "allowed_in": "Raman", "gruneisen_parameter": 1.39, "slope_cm-1_per_GPa": 3.3, "kinetic_energy_and_motion": "Si 100%; stretches Rh–Si"}, {"frequency_cm-1": 288, "symmetry": "B1g", "allowed_in": "Raman", "gruneisen_parameter": 2.24, "slope_cm-1_per_GPa": 5.4, "kinetic_energy_and_motion": "Si 75%, Rh 23%; stretches Rh–Si"}, {"frequency_cm-1": 298, "symmetry": "B1u", "allowed_in": "infrared", "gruneisen_parameter": 1.44, "slope_cm-1_per_GPa": 3.6, "kinetic_energy_and_motion": "Si 83%, Rh 17%; stretches Rh–Si"}, {"frequency_cm-1": 311, "symmetry": "B2u", "allowed_in": "infrared", "gruneisen_parameter": 1.64, "slope_cm-1_per_GPa": 4.3, "kinetic_energy_and_motion": "Si 73%, Rh 26%; stretches Rh–Si"}, {"frequency_cm-1": 325, "symmetry": "B3g", "allowed_in": "Raman", "gruneisen_parameter": 1.55, "slope_cm-1_per_GPa": 4.2, "kinetic_energy_and_motion": "Si 78%, Rh 21%; stretches Rh–Si"}, {"frequency_cm-1": 363, "symmetry": "Ag", "allowed_in": "Raman", "gruneisen_parameter": 1.77, "slope_cm-1_per_GPa": 5.4, "kinetic_energy_and_motion": "Si 94%; stretches Rh–Si"}], "bulk_modulus_GPa": 120, "percent_change_of_axes_for_1_percent_of_volume": {"a": 0.42, "b": 0.23, "c": 0.35}}, "ground_state": {"method": "r²SCAN", "program": "dft", "energy_above_hull_meV_per_atom": 5, "magnetic_order": "none"}, "notes_on_the_results": {"notes": ["If it's really a metal, free electrons largely hide the infrared lines.", "A separate calculation of its harmonic spectrum, by frozen waves, found no imaginary mode at its own wavevectors."]}, "run_times": {"this_property": ["r²SCAN relaxation in a fixed cell, 6 runs (8 atoms, 540 k-points): from 7 s (2 steps) to 12 s (3 steps) on 16 vCPUs, summing to 59 s.", "r²SCAN DFPT Γ-point phonons with their ground state, 3 runs (8 atoms, 540 k-points): 6.0 to 7.6 min each on 16 vCPUs (AMD EPYC), summing to 20 min.", "Together these used 5.5 vCPU-hours."]}}